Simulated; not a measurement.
{"formula": "ScRhGaAl4", "space_group": "P4/mmm", "property": "electric field gradients and quadrupole couplings", "method": {"name": "r²SCAN", "program": "dft", "known_error": "In our tests on 74 crystals, 83 quadrupole couplings of various elements lay typically 10% from the measured ones, and within 25% four times in five, though small ones can be far off."}, "notes": ["The gradients are for atoms at rest. Vzz is the tensor's principal value of largest size. A coupling is the size of eQVzz/h, for the isotope's tabulated quadrupole moment Q (Stone, IAEA, INDC(NDS)-0833, 2021)."], "caution": "Some of these results are doubtful; see the notes after them.", "structure": {"cell": {"a": 4.186, "c": 6.688}, "sites": [["Sc", "1a", 0, 0, 0], ["Rh", "1b", 0, 0, 0.5], ["Ga", "1c", 0.5, 0.5, 0], ["Al", "4i", 0, 0.5, 0.2972]], "relaxed_in": "r²SCAN", "starting_structure": "a calculated one from the Open Quantum Materials Database"}, "values": {"sites": {"Sc": {"Vzz_1e21_V_per_m2": -1.25, "asymmetry": 0.0, "isotope": "45Sc", "quadrupole_coupling_size_MHz": 6.64, "highest_NQR_line_MHz": 1.42}, "Rh": {"Vzz_1e21_V_per_m2": 0.81, "asymmetry": 0.0}, "Ga": {"Vzz_1e21_V_per_m2": 3.03, "asymmetry": 0.0, "isotope": "69Ga", "quadrupole_coupling_size_MHz": 12.5, "highest_NQR_line_MHz": 6.27}, "Al": {"Vzz_1e21_V_per_m2": 4.1, "asymmetry": 0.72, "Vzz_axis": "at right angles to c", "isotope": "27Al", "quadrupole_coupling_size_MHz": 14.5, "highest_NQR_line_MHz": 4.03}}}, "ground_state": {"method": "r²SCAN", "program": "dft", "energy_above_hull_meV_per_atom": 0, "magnetic_order": "none"}, "notes_on_the_results": {"notes": ["By Löwdin's projections, Al's p orbital along the axis of Vzz holds 0.55 electrons, and the two across it 0.78 each on average. These counts move charge from anions to cations, so they compare only between sites with like neighbours, and to about 0.03 electron. In our tests such counts followed large changes of a gradient, but not always those of about 10%.", "At Sc, Rh and Ga, a coarser mesh of k-points may change the gradient by up to a quarter, or by 0.04 × 10²¹ V/m² where it is small."]}, "run_times": {"this_property": ["r²SCAN single point with electric field gradients (7 atoms, 3,388 k-points): 7 s on 16 vCPUs (AMD EPYC).", "r²SCAN single point with electric field gradients (7 atoms, 1,536 k-points): 17 s on 4 vCPUs (AMD EPYC).", "r²SCAN single point (7 atoms, 720 k-points): 12 s on 4 vCPUs (AMD EPYC).", "Together these used 3.8 vCPU-minutes."]}}